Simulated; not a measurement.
{"material": "amorphous As₈Se₉₂", "family": "infrared chalcogenide glasses", "design": {"base": "Se", "second": "As", "second_percent": 8, "third": null, "third_percent": 0, "fourth": null, "fourth_percent": 0}, "nominal_atomic_percent": {"As": 8.0, "Se": 92.0}, "method": "One cell of this glass, which learned potentials quenched from the melt and DFT then relaxed. One cell's values scatter about the glass's. The melts were cooled under a load, which was chosen to bring six trial glasses near their measured densities. So fast a quench leaves more disorder than a real glass has, and the composition may really crystallise or unmix. VASP then calculated the cells in r²SCAN+rVV10 at one k-point, without spin. A learned potential proposes how the ions follow a strain or a field, and directions in which it slides are pinned. That can leave one cell's modulus a fifth too high. The moduli are Voigt's averages, an upper bound. Neighbours are counted within 0.4 Å of the sum of their covalent radii but not across four-membered rings, and their means are over the atoms. The mean bond length averages each kind of bond's median. The formation energy is from the elements' crystals and molecules, with no correction. The electrons' responses are plain r²SCAN's. The spectrum is of independent electrons on a finer mesh, with the empty bands raised by HSE06's shift. Tauc's line is fitted where α is 100,000 to 400,000 per cm. The index is at 1550 nm, from that spectrum alone. The index leaves out the defects' absorption, below the Tauc gap or under 0.25 eV in r²SCAN. A nearly gapless cell's index can be a fifth from the others'.", "check_against_measurements": {"summary": "Against measurements on chalcogenide films and glasses, this method's mean error, and its root-mean-square error in a change, were: density 3% low and 4% (32 cases, and 1 with no value); Young's modulus 14% low and 20% (32 cases); index 7% high and 11% (18 cases); dielectric constant κ 4% high and 24% (8 cases, and 2 with no value); Tauc gap 22% low and 29% (27 cases). Over amorphous materials of all sorts, they were 1% high and 2% for 50 bond lengths, and 1% high and 13% for 53 coordination numbers. Between like materials the Tauc gap did no better than predicting no change. There were too few cases to judge dielectric constant κ. No formation energy or thermal conductivity was compared.", "properties": {"density": {"bar": "met", "least_change_taken_as_resolved": "10%"}, "Young's modulus": {"bar": "missed, with an error in a change of 20%, against a bar of 13% and 44% for predicting no change", "least_change_taken_as_resolved": "22%"}, "refractive index": {"bar": "missed, with an error in a change of 11%, against a bar of 3.5% and 22% for predicting no change", "least_change_taken_as_resolved": "13%"}, "mean bond length": {"bar": "missed, with an error in a change of 2.7% among films, against a bar of 2% and 22% for predicting no change", "least_change_taken_as_resolved": "4%"}, "mean coordination number": {"bar": "missed, with an error in a change of 13% (15% among films), against a bar of 10% and 69% for predicting no change", "least_change_taken_as_resolved": "17%"}}, "failed": {"Tauc gap, between like materials": "an error in a change of 29%, against a bar of 9% and 24% for predicting no change"}}, "atoms_in_the_cell": {"As": 8, "Se": 92}, "density_g_per_cm3": 4.156, "youngs_modulus_gpa": 8.838, "mean_coordination": 2.08, "mean_bond_length_angstrom": 2.374, "formation_energy_ev_per_atom": 0.067, "static_dielectric_constant": 8.372, "refractive_index": 2.623, "tauc_gap_ev": 1.513, "bulk_modulus_gpa": 9.322, "shear_modulus_gpa": 3.293, "electronic_dielectric_constant": 6.721, "hse06_gap_between_levels_at_gamma_ev": 1.896, "failures": [], "structure_from_the_learned_potential": {"cubic_cell_side_angstrom": 14.518, "positions_angstrom": {"As": [[8.581, 4.938, 3.26], [7.321, 11.127, 12.625], [1.883, 9.937, 4.716], [13.011, 9.909, 11.308], [11.412, 4.244, 3.809], [9.37, 8.7, 10.499], [7.788, 11.177, 2.623], [11.416, 3.16, 9.156]], "Se": [[2.527, 1.325, 9.948], [7.265, 14.009, 10.007], [0.686, 14.463, 9.406], [6.594, 7.678, 1.985], [8.63, 2.924, 7.291], [13.172, 11.243, 4.261], [12.054, 8.949, 6.938], [5.276, 5.052, 6.77], [3.892, 12.831, 13.136], [11.008, 9.624, 2.454], [11.717, 11.705, 12.253], [5.779, 11.871, 1.49], [14.266, 6.848, 9.309], [3.881, 2.33, 4.962], [11.522, 0.085, 3.902], [7.442, 2.899, 3.81], [7.835, 14.458, 7.734], [2.341, 5.45, 13.548], [4.394, 0.888, 3.245], [3.138, 3.654, 0.405], [6.627, 10.168, 4.532], [2.134, 0.527, 2.505], [1.821, 12.776, 14.162], [12.06, 7.475, 8.742], [2.246, 3.928, 2.529], [5.387, 6.527, 0.267], [13.811, 3.118, 9.566], [6.569, 6.187, 3.736], [5.71, 10.772, 9.214], [12.077, 6.295, 2.655], [13.289, 13.278, 3.134], [8.96, 12.139, 14.104], [1.21, 11.217, 10.895], [7.751, 14.168, 14.165], [9.044, 1.919, 5.193], [0.106, 9.126, 12.895], [12.874, 12.731, 14.15], [10.684, 7.833, 3.91], [6.268, 4.362, 0.623], [4.323, 12.147, 5.442], [2.364, 9.304, 10.164], [11.468, 5.108, 6.063], [13.602, 3.2, 4.069], [3.691, 9.063, 3.361], [8.594, 8.25, 6.955], [2.58, 13.683, 6.04], [1.658, 12.426, 8.835], [11.579, 0.178, 7.564], [5.662, 2.774, 9.681], [2.395, 6.28, 5.332], [7.225, 5.51, 11.742], [0.741, 8.035, 1.55], [0.799, 4.516, 12.117], [5.02, 7.332, 7.198], [0.713, 7.922, 5.416], [0.128, 4.843, 8.194], [6.918, 7.783, 8.524], [8.257, 10.449, 6.234], [9.658, 14.303, 2.481], [12.38, 11.125, 7.791], [3.766, 0.92, 6.922], [2.099, 12.778, 1.998], [8.783, 5.085, 10.138], [5.851, 10.201, 14.38], [10.644, 4.028, 11.268], [13.768, 9.512, 0.573], [9.085, 1.182, 12.96], [11.284, 0.864, 9.805], [9.731, 9.066, 0.529], [12.81, 0.438, 13.456], [9.921, 10.872, 10.068], [14.01, 4.523, 0.947], [14.208, 11.653, 6.369], [4.46, 0.609, 13.071], [10.934, 7.318, 14.01], [9.765, 13.209, 7.367], [9.173, 5.12, 6.566], [11.476, 7.886, 11.794], [5.176, 13.041, 9.661], [13.202, 4.718, 13.332], [3.099, 6.15, 3.111], [10.918, 1.544, 14.385], [7.921, 8.811, 12.459], [2.761, 9.252, 1.221], [8.016, 13.242, 3.817], [4.034, 3.993, 8.458], [2.516, 1.63, 12.296], [5.82, 3.544, 11.849], [4.581, 9.569, 10.89], [13.53, 2.331, 1.899], [3.452, 10.257, 6.516], [8.559, 4.815, 0.838]]}}, "structure_relaxed_by_dft": {"cubic_cell_side_angstrom": 14.648, "positions_angstrom": {"As": [[8.647, 5.048, 3.203], [7.399, 11.255, 12.854], [1.933, 9.975, 4.906], [13.064, 9.996, 11.425], [11.467, 4.312, 3.772], [9.445, 8.807, 10.641], [7.825, 11.222, 2.693], [11.534, 3.079, 9.169]], "Se": [[2.539, 1.44, 10.109], [7.445, 14.125, 10.141], [0.754, 14.631, 9.584], [6.551, 7.757, 2.05], [8.709, 2.957, 7.207], [13.281, 11.214, 4.316], [12.093, 8.868, 7.005], [5.449, 5.071, 6.697], [3.977, 12.98, 13.252], [11.085, 9.767, 2.45], [11.78, 11.814, 12.32], [5.799, 11.93, 1.551], [14.29, 6.859, 9.472], [4.128, 2.233, 5.049], [11.701, 14.637, 3.925], [7.571, 2.941, 3.746], [7.952, 14.592, 7.847], [2.364, 5.487, 13.769], [4.483, 0.734, 3.358], [3.173, 3.681, 0.48], [6.651, 10.348, 4.661], [2.25, 0.563, 2.449], [1.91, 12.899, 14.286], [12.087, 7.424, 8.845], [2.189, 3.903, 2.557], [5.549, 6.666, 0.157], [13.917, 3.151, 9.656], [6.472, 6.056, 3.616], [5.734, 10.967, 9.338], [12.0, 6.416, 2.606], [13.438, 13.245, 3.193], [9.026, 12.244, 14.353], [1.259, 11.403, 10.977], [7.891, 14.314, 14.295], [9.157, 1.93, 5.115], [0.066, 9.344, 13.027], [12.98, 12.818, 14.245], [10.668, 7.994, 3.895], [6.397, 4.482, 0.479], [4.18, 12.289, 5.538], [2.437, 9.468, 10.353], [11.455, 5.222, 6.033], [13.702, 3.352, 4.023], [3.686, 9.053, 3.515], [8.598, 8.359, 7.046], [2.436, 13.845, 6.051], [1.745, 12.623, 8.943], [11.761, 0.005, 7.781], [5.976, 2.813, 9.7], [2.367, 6.284, 5.397], [7.417, 5.563, 11.824], [0.702, 8.122, 1.562], [0.905, 4.559, 12.257], [5.012, 7.337, 7.151], [0.715, 7.939, 5.52], [0.052, 4.887, 8.288], [6.836, 7.904, 8.534], [8.305, 10.558, 6.344], [9.82, 14.38, 2.524], [12.414, 11.076, 7.834], [3.641, 0.898, 7.031], [2.12, 12.915, 1.995], [8.871, 5.23, 10.111], [5.854, 10.284, 14.558], [10.762, 4.162, 11.176], [13.88, 9.618, 0.615], [9.25, 1.082, 12.991], [11.44, 0.815, 9.971], [9.776, 9.169, 0.55], [12.964, 0.401, 13.562], [10.04, 10.946, 10.116], [13.994, 4.679, 0.901], [14.262, 11.611, 6.458], [4.569, 0.629, 13.162], [11.023, 7.451, 14.189], [9.846, 13.292, 7.483], [9.161, 5.18, 6.525], [11.53, 7.998, 11.946], [5.311, 13.254, 9.869], [13.374, 4.786, 13.363], [3.048, 6.113, 3.159], [11.068, 1.516, 14.439], [7.956, 8.934, 12.575], [2.708, 9.465, 1.44], [8.18, 13.299, 3.852], [4.312, 3.87, 8.358], [2.629, 1.709, 12.455], [5.933, 3.614, 11.847], [4.659, 9.768, 11.055], [13.59, 2.445, 1.882], [3.477, 10.39, 6.734], [8.687, 4.902, 0.763]]}}, "run_times": ["melt and quench on a learned NEP in LAMMPS, and an anneal on PET-MAD-S 1.6, 6 runs (100 atoms): 980 to 1,199 s each on 4 vCPUs (AMD EPYC, Intel Xeon).", "r²SCAN+rVV10 relaxation in VASP, 6 runs (100 atoms): 389 to 2,600 s each on 16 vCPUs (AMD EPYC, Intel Xeon).", "r²SCAN response to a field in VASP, 4 runs (100 atoms): 1,420 to 2,636 s each on 16 vCPUs (AMD EPYC, Intel Xeon).", "r²SCAN+rVV10 force constants in VASP, 4 runs (100 atoms): 351 to 512 s each on 16 vCPUs (AMD EPYC).", "r²SCAN+rVV10 elastic constants in VASP, 6 runs (100 atoms): 729 to 1,267 s each on 16 vCPUs (AMD EPYC).", "HSE06 levels in VASP, 4 runs (100 atoms): 146 to 219 s each on 16 vCPUs (AMD EPYC).", "r²SCAN optical spectrum in VASP, 4 runs (100 atoms): 452 to 950 s each on 16 vCPUs (AMD EPYC, Intel Xeon)."]}